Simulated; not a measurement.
{"material": "amorphous Zn₆₄Sn₃₁In₅ oxide", "nominal_atomic_percent": {"In": 2.14, "O": 57.17, "Sn": 13.28, "Zn": 27.41}, "how_its_cells_were_made": "The learned potential PET-MAD-S 1.6 cooled 6 melts of about 98 atoms (starting temperature 3200 to 3800 K) at 71 to 83 K/ps, with its pressure corrected to DFT's, to 45% of their starting temperature, and then to 300 K in a few ps. VASP, in r²SCAN+rVV10 without spin, then relaxed each glass's atoms and volume at 0 K. Springs kept the hot anions from pairing. So fast a quench leaves more disorder than a real glass has, and the composition may really crystallise or unmix.", "cell": "Number 2 of 6. One cell's values scatter about the glass's.", "atoms_in_the_cell": {"In": 2, "O": 56, "Sn": 13, "Zn": 27}, "structure": {"method": "A learned potential's quench, last relaxed in r²SCAN+rVV10 by our DFT code.", "cubic_cell_side_angstrom": 10.595, "positions_angstrom": {"In": [[9.31, 9.9, 5.09], [4.99, 10.11, 4.49]], "O": [[3.17, 0.2, 5.2], [9.97, 6.67, 6.8], [2.26, 5.23, 5.92], [0.65, 10.29, 5.69], [6.65, 8.92, 3.84], [5.91, 8.81, 1.11], [1.65, 10.44, 2.58], [5.52, 2.98, 8.69], [7.98, 9.02, 6.4], [9.08, 6.42, 9.67], [4.44, 5.54, 7.3], [7.38, 3.12, 0.15], [2.77, 9.58, 0.1], [10.58, 8.36, 4.14], [4.65, 1.14, 0.06], [8.5, 8.34, 1.72], [7.65, 0.46, 0.51], [4.57, 8.15, 8.93], [8.86, 5.59, 1.78], [8.9, 0.12, 3.2], [9.03, 1.3, 5.84], [4.23, 3.81, 0.51], [3.23, 2.31, 7.4], [8.11, 1.1, 8.48], [9.66, 3.31, 9.47], [0.54, 1.65, 7.96], [5.16, 6.56, 4.46], [10.11, 2.49, 2.45], [0.59, 7.49, 1.44], [5.06, 8.65, 6.11], [6.2, 0.9, 5.58], [7.61, 8.58, 9.46], [1.29, 2.32, 4.81], [8.06, 3.43, 4.26], [10.3, 0.51, 0.15], [2.5, 4.32, 9.22], [0.2, 5.48, 3.77], [3.53, 8.71, 3.3], [6.28, 6.23, 1.87], [3.43, 6.89, 1.03], [5.98, 3.74, 2.79], [7.89, 4.0, 7.5], [6.52, 5.74, 9.89], [2.12, 7.94, 5.85], [5.69, 0.04, 8.54], [10.12, 9.14, 8.42], [2.98, 4.62, 3.02], [0.92, 4.79, 0.65], [5.87, 0.77, 2.92], [5.24, 3.6, 5.37], [1.55, 7.07, 8.86], [2.38, 10.22, 7.91], [8.2, 6.46, 4.44], [2.1, 1.89, 10.42], [10.1, 3.77, 6.13], [7.14, 6.63, 7.12]], "Sn": [[3.7, 2.67, 9.43], [1.91, 9.4, 4.38], [9.33, 2.48, 7.58], [2.83, 5.01, 1.09], [7.38, 7.22, 0.42], [6.38, 2.33, 4.19], [9.86, 2.56, 4.5], [6.72, 7.58, 5.36], [7.25, 9.98, 2.19], [1.86, 1.13, 6.51], [6.5, 1.54, 9.76], [9.76, 7.09, 2.82], [8.76, 7.69, 8.02]], "Zn": [[2.95, 0.66, 1.14], [1.67, 4.19, 4.35], [0.28, 6.59, 10.33], [9.08, 2.12, 0.49], [1.19, 8.63, 7.55], [8.78, 5.24, 6.09], [6.02, 4.11, 7.17], [7.46, 5.1, 3.12], [2.37, 5.64, 7.87], [1.25, 0.26, 9.49], [0.9, 3.35, 9.73], [2.17, 8.54, 1.67], [10.49, 0.4, 2.06], [3.81, 6.92, 5.84], [4.72, 4.81, 3.81], [4.95, 9.66, 10.22], [5.6, 6.64, 8.44], [10.31, 4.35, 2.07], [4.23, 9.61, 7.62], [6.03, 4.4, 0.85], [8.94, 10.11, 9.73], [4.92, 7.51, 2.45], [7.01, 0.07, 7.11], [8.14, 4.62, 9.43], [3.0, 7.77, 9.88], [3.59, 3.86, 6.39], [0.71, 6.56, 5.43]]}}, "density": {"method": "The volume that VASP's r²SCAN+rVV10 gave after the learned potential's quench.", "known_error": "It was 4% from the measured density (root mean square) in 45 oxide glasses and dense films.", "g_per_cm3": 6.19}, "thermal_conductivity": {"method": "Calculated by the harmonic theory of Allen and Feldman, in r²SCAN+rVV10 without spin, by our plane-wave PAW DFT code. That relaxed the cell's atoms again at its volume, to 0.003 eV/Å, and found its force constants by perturbation theory, at 500 eV and Γ. They were interpolated to 4×4×4 wavevectors, with the long-ranged forces of the Born charges. A mode's diffusivity sums its couplings to the others by the heat flux, and we gave that sum's delta function a Gaussian's standard deviation of 0.97 meV, which is four spacings of the lower half of the modes. The modes have Bose–Einstein statistics, and the structure is frozen at every temperature. Anharmonicity, the long free paths of sound waves, any electrons' heat and a film's interfaces are left out.", "known_error": "It usually reads low, and it failed its check on films. For about 55 bulk oxide glasses at room temperature, it gave a median 0.8 of the measured value, and 0.65 to 1.1 for eight in ten. About a quarter of those were measured as diffusivities, which we multiplied by our own heat capacities. For 19 oxide and nitride films the median was 0.8 too, but that range was 0.5 to 1.6, and it predicted the changes between one laboratory's films no better than assuming none. In–Zn and In–Ga–Zn oxides read 0.45 to 0.75, and no oxide of Hf or Zr could be checked. Other temperatures are nearly unchecked, and the cold values can be much lower still, as Si₃N₄'s was at 100 K.", "at_300_k_w_per_m_k": 0.828, "along_x_y_and_z_at_300_k_w_per_m_k": [0.861, 0.812, 0.812], "by_temperature_w_per_m_k": {"100 K": 0.466, "150 K": 0.613, "200 K": 0.713, "250 K": 0.781, "300 K": 0.828, "400 K": 0.885, "500 K": 0.916, "600 K": 0.934}}, "dielectric_response": {"method": "Perturbation theory in r²SCAN+rVV10 by our DFT code, on a shifted 2×2×2 mesh, with the ions' part from the harmonic modes at Γ. One soft mode can dominate that part in a cell.", "known_error": "These weren't themselves checked against measurements. In 356 oxide cells both constants were a median 2% above those of a method in VASP, whose static constant erred by about 25% against measured oxides. That one was 1.6 to 1.8 times too high for five of nine films with much La or Zr, and only 0.4 to 0.6 of the four highest measured constants, those of Nb₂O₅, SrTa₂O₆, LaLuO₃ and a bismuth borate.", "electronic_dielectric_constant": 4.33, "static_dielectric_constant": 15.7, "mean_born_charges_e": {"In": 3.22, "O": -2.09, "Sn": 3.98, "Zn": 2.19}}, "run_times": ["r²SCAN+rVV10 relaxation, perturbation theory with a field and Allen–Feldman sums in our DFT code (98 atoms): 587 s on 16 vCPUs (AMD EPYC)."]}